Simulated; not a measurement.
{"material": "amorphous SiO₂/largely crystalline HfO₂ with an oxide layer of 75% P and 25% Al", "family": "dipole layers between amorphous silica and largely crystalline hafnia", "design": {"dopant": "P", "codopant": "Al", "share": 25}, "added_cations_1e14_per_cm2": {"Al": 1.81, "P": 5.44}, "method": "Learned potentials made this structure. NEP89 quenched the two films, and PET-MAD relaxed them, and then, with every mass set to 25 u, melted the middle of the stack at 5000 K, held it at 3200 K for 4.5 ps, cooled it to 1400 K in 9 ps and then to 100 K, and relaxed it. r²SCAN at 500 eV (PAW, Γ point, dipole correction) then relaxed it for up to 12 steps, towards 0.12 eV/Å. Atoms tagged 0 stayed where the potentials put them, and those tagged 2 moved as one body. The undoped stacks' and crystalline oxides' values were calculated beforehand in the DFT code, with the same PAW files. A threshold shift is the vacuum step of a blank, which is the same stack with a layer of HfO₂, less this stack's. In trials with P alone, no chain of bonds joined the silica to the hafnia in 3 of 16 cells. The shift of such a cell is that of two separate faces with the oxide between them, and not of a bonded gate stack.", "check_against_measurements": "This method missed its check: for six elements, differences between mean shifts were 0.32 V off, where 0.25 was allowed and predicting no change gives 0.44. That supports a large change's direction, and not its size. The other quantities are unchecked. Measured with Al alone, in other stacks: +40 mV for each 10¹⁴/cm² (Suarez-Segovia et al., IEEE Electron Device Letters), and +0.12 V for 0.56 nm of its oxide (Zheng et al., IEEE Transactions on Electron Devices, 2022). No measured shift was compared for P.", "limits": "There is no silicon channel, gate metal or fixed charge, and the layer was put at the interface by hand. The potentials have no explicit long-range electrostatics. PET-MAD's energies favour large dipoles more than r²SCAN's do, so it probably exaggerates differences between layers. The slab's free faces can set its gap. The melt's height is fixed by an assumed volume for each oxide, which the added thickness mostly repeats.", "note": "This is one small glass. Its step scatters from glass to glass by 0.6 to 1.2 V, depending on the layer, so only the mean of many is a prediction. A state's shares are as the DFT code divides it among the atoms, and another division would give other shares.", "zero_of_the_shifts": "The blank only adds HfO₂ to HfO₂, which should shift nothing, yet its vacuum step lies 0.26 ± 0.05 V from that of the stack with no layer, for an unknown cause. So the zero of these shifts is unsure by about that much, and those from the blank were mostly more negative than the measured ones.", "threshold_shift_of_all_cells_V": {"mean": -0.291, "standard_error": 0.093, "cells": 126, "mean_from_the_stack_with_no_layer": -0.027}, "r2SCAN": {"vacuum_step_hafnia_less_silica_eV": -1.366, "slab_gap_eV": 3.655, "highest_filled_state_shares": {"O": 0.93, "Si": 0.0, "Hf": 0.01, "P": 0.05, "Al": 0.0}, "lowest_empty_state_shares": {"O": 0.4, "Si": 0.0, "Hf": 0.6, "P": 0.0, "Al": 0.0}, "threshold_shift_V": 0.619, "largest_force_left_eV_per_angstrom": 0.061, "dopants": {"Al": {"effective_coordination_number": 3.96, "oxygen_bond_angstrom": 1.765, "share_of_its_oxygens_on_Si": 0.0, "share_of_its_oxygens_on_Hf": 0.57}, "P": {"effective_coordination_number": 3.95, "oxygen_bond_angstrom": 1.534, "share_of_its_oxygens_on_Si": 0.12, "share_of_its_oxygens_on_Hf": 0.75}}, "Si_O_Si_bridges": 45, "oxygens_on_one_Si": 6, "O_O_bonds": 0}, "structure_from_the_learned_potentials": {"cell_angstrom": [10.5, 10.5, 30.0], "elements": "O Si Si O Si Si O O O O O O O O Si Si O Si O O Si O Si O O O O O O O O O Si Si Si Si O Si O O O O O O O O O Si Si Si O O Si O Si Si Si O O Si O Si O O O O O O O O Si O O O O Hf O Hf Hf O O Hf O O Hf O O O O O O O O O Hf O O O O Hf Hf O Hf Hf Hf O O Hf O Hf O O Hf Hf Hf O Hf O Hf Hf O Hf O O O O O O O O O O O O Hf O O Hf O O Hf Hf O O O O O O P Al P O O O O O P O O O O O O P O O Al P P O", "tags": "00111101010010011110101010000111100000111001111110000100010111100000100121211221211121122222111212121221122221222221121211111112212111122221121211111111111111111111111111", "positions_angstrom": [[3.792, 8.636, 7.735], [7.759, 6.128, 6.002], [8.61, 0.959, 8.743], [5.35, 9.384, 12.379], [10.338, 8.815, 8.896], [1.959, 9.714, 10.995], [2.529, 9.743, 5.806], [4.089, 5.247, 9.929], [0.84, 8.974, 7.609], [9.665, 7.356, 9.051], [9.82, 1.981, 8.137], [0.315, 0.647, 6.117], [0.667, 9.104, 10.246], [5.934, 2.507, 5.711], [5.158, 8.145, 8.476], [5.76, 0.454, 12.427], [8.258, 3.508, 11.818], [3.181, 1.107, 9.142], [4.891, 1.126, 13.6], [5.305, 6.587, 8.094], [9.697, 3.315, 12.548], [7.894, 6.068, 7.613], [4.87, 5.468, 11.329], [7.062, 10.428, 5.666], [6.467, 3.232, 9.745], [6.581, 5.103, 5.554], [7.075, 1.338, 7.864], [5.059, 8.904, 5.428], [7.426, 7.683, 5.593], [5.046, 8.347, 10.05], [2.833, 8.609, 11.785], [5.406, 1.116, 10.959], [7.466, 4.194, 10.604], [0.003, 4.905, 6.141], [1.467, 10.311, 6.89], [2.9, 5.617, 5.935], [6.392, 8.9, 7.734], [5.436, 4.038, 6.019], [2.492, 2.669, 12.862], [4.604, 6.839, 12.099], [9.494, 2.017, 13.496], [0.161, 3.307, 5.988], [8.515, 2.015, 5.815], [6.46, 5.316, 11.194], [1.479, 0.518, 11.834], [7.696, 1.094, 10.043], [2.608, 2.264, 10.168], [8.173, 1.279, 14.044], [6.098, 1.635, 9.546], [7.073, 1.446, 6.245], [10.377, 5.223, 7.74], [4.625, 1.343, 8.443], [3.629, 8.592, 6.099], [8.651, 4.923, 9.77], [6.535, 8.962, 6.094], [9.963, 1.967, 6.517], [4.356, 5.309, 8.359], [0.328, 2.909, 11.424], [9.2, 5.596, 5.42], [1.715, 2.092, 11.525], [3.101, 10.232, 9.971], [4.436, 8.355, 11.572], [9.182, 9.96, 8.641], [1.372, 5.433, 5.467], [4.016, 4.548, 5.348], [2.956, 5.472, 7.56], [5.168, 4.098, 7.634], [2.117, 0.875, 7.964], [7.189, 2.27, 14.874], [3.246, 7.139, 5.527], [9.157, 5.873, 8.592], [7.328, 0.581, 12.847], [4.309, 7.422, 24.652], [2.543, 6.0, 18.807], [0.812, 10.237, 24.607], [7.537, 2.424, 19.582], [3.546, 0.529, 20.248], [0.811, 3.617, 23.117], [4.312, 8.868, 23.13], [1.982, 8.442, 18.237], [6.064, 5.032, 22.636], [2.713, 4.836, 20.484], [7.514, 8.688, 21.027], [0.894, 0.731, 18.273], [4.311, 3.616, 23.12], [2.807, 1.403, 16.657], [4.188, 4.289, 12.198], [6.063, 10.282, 22.646], [0.81, 4.982, 24.592], [7.809, 10.236, 24.607], [7.813, 4.983, 24.592], [2.562, 5.031, 22.636], [4.204, 6.236, 20.735], [0.977, 9.061, 21.034], [3.865, 7.637, 19.197], [7.809, 2.178, 24.648], [4.477, 3.146, 16.916], [7.809, 7.423, 24.651], [4.727, 8.667, 20.82], [6.06, 6.278, 24.222], [6.074, 10.222, 20.084], [4.309, 2.176, 24.65], [0.811, 8.87, 23.133], [9.615, 4.969, 20.511], [0.698, 4.786, 15.169], [2.562, 2.502, 22.835], [9.561, 7.756, 22.841], [7.811, 8.87, 23.131], [9.56, 10.282, 22.651], [6.255, 6.873, 20.862], [6.06, 7.755, 22.839], [2.56, 10.283, 22.648], [9.56, 6.277, 24.222], [9.559, 1.035, 24.231], [2.561, 6.278, 24.222], [5.516, 0.294, 16.349], [7.518, 7.949, 17.438], [0.811, 2.179, 24.647], [9.539, 8.362, 20.386], [6.06, 1.031, 24.229], [7.088, 9.531, 18.549], [0.702, 6.829, 18.133], [9.458, 7.88, 18.432], [7.521, 0.879, 20.716], [9.765, 5.023, 18.408], [7.874, 5.942, 17.047], [0.89, 4.048, 20.96], [9.56, 2.503, 22.837], [4.315, 10.234, 24.604], [5.812, 7.104, 18.893], [4.312, 4.982, 24.593], [4.095, 3.461, 20.921], [2.335, 4.963, 13.855], [8.168, 6.403, 20.53], [1.876, 10.05, 16.968], [9.562, 5.031, 22.635], [6.059, 2.503, 22.836], [7.81, 3.618, 23.118], [2.562, 7.757, 22.84], [0.851, 1.261, 20.668], [5.32, 2.011, 15.306], [2.561, 1.033, 24.23], [7.918, 3.787, 20.928], [0.811, 7.423, 24.651], [7.712, 3.614, 17.865], [2.832, 2.988, 18.723], [9.851, 8.875, 13.659], [9.605, 10.229, 19.621], [4.851, 9.457, 16.649], [2.051, 0.015, 20.959], [10.446, 0.978, 19.455], [8.746, 0.195, 15.115], [5.645, 1.693, 19.228], [9.556, 2.189, 19.187], [9.457, 4.168, 16.11], [5.782, 8.294, 16.339], [2.998, 2.859, 17.156], [4.447, 9.429, 18.172], [3.506, 9.339, 15.912], [8.66, 8.415, 15.89], [10.185, 4.53, 13.466], [4.22, 3.519, 14.491], [0.702, 6.406, 16.221], [8.658, 4.666, 17.304], [0.289, 6.63, 20.248], [1.965, 3.751, 16.47], [4.038, 2.112, 19.769], [9.542, 9.331, 15.012], [3.294, 3.898, 13.385], [0.354, 9.624, 15.871]]}, "structure_after_r2SCAN": {"cell_angstrom": [10.5, 10.5, 30.0], "elements": "O Si Si O Si Si O O O O O O O O Si Si O Si O O Si O Si O O O O O O O O O Si Si Si Si O Si O O O O O O O O O Si Si Si O O Si O Si Si Si O O Si O Si O O O O O O O O Si O O O O Hf O Hf Hf O O Hf O O Hf O O O O O O O O O Hf O O O O Hf Hf O Hf Hf Hf O O Hf O Hf O O Hf Hf Hf O Hf O Hf Hf O Hf O O O O O O O O O O O O Hf O O Hf O O Hf Hf O O O O O O P Al P O O O O O P O O O O O O P O O Al P P O", "tags": "00111101010010011110101010000111100000111001111110000100010111100000100121211221211121122222111212121221122221222221121211111112212111122221121211111111111111111111111111", "positions_angstrom": [[3.792, 8.636, 7.735], [7.759, 6.128, 6.002], [8.612, 0.954, 8.731], [5.323, 9.251, 12.375], [10.322, 8.814, 8.876], [1.96, 9.648, 10.97], [2.529, 9.743, 5.806], [4.103, 5.178, 9.93], [0.84, 8.974, 7.609], [9.657, 7.357, 9.037], [9.82, 1.981, 8.137], [0.315, 0.647, 6.117], [0.632, 9.117, 10.233], [5.934, 2.507, 5.711], [5.158, 8.145, 8.476], [5.743, 0.31, 12.385], [8.253, 3.409, 11.79], [3.186, 1.073, 9.146], [4.842, 0.953, 13.553], [5.305, 6.587, 8.094], [9.657, 3.129, 12.541], [7.894, 6.068, 7.613], [4.85, 5.369, 11.352], [7.062, 10.428, 5.666], [6.452, 3.198, 9.752], [6.581, 5.103, 5.554], [7.075, 1.338, 7.864], [5.059, 8.904, 5.428], [7.426, 7.683, 5.593], [5.038, 8.294, 10.05], [2.802, 8.501, 11.722], [5.422, 1.002, 10.929], [7.465, 4.153, 10.607], [0.003, 4.905, 6.141], [1.467, 10.311, 6.89], [2.9, 5.617, 5.935], [6.392, 8.9, 7.734], [5.436, 4.038, 6.019], [2.487, 2.567, 12.909], [4.562, 6.744, 12.099], [9.425, 1.832, 13.486], [0.161, 3.307, 5.988], [8.515, 2.015, 5.815], [6.443, 5.231, 11.248], [1.537, 0.42, 11.879], [7.715, 1.08, 10.037], [2.62, 2.201, 10.208], [8.155, 1.02, 14.047], [6.103, 1.604, 9.542], [7.073, 1.446, 6.245], [10.377, 5.223, 7.74], [4.625, 1.343, 8.443], [3.629, 8.592, 6.099], [8.628, 4.919, 9.769], [6.535, 8.962, 6.094], [9.963, 1.967, 6.517], [4.356, 5.309, 8.359], [0.308, 2.737, 11.438], [9.2, 5.596, 5.42], [1.732, 1.994, 11.56], [3.09, 10.178, 9.943], [4.404, 8.246, 11.553], [9.171, 9.955, 8.595], [1.372, 5.433, 5.467], [4.016, 4.548, 5.348], [2.956, 5.472, 7.56], [5.168, 4.098, 7.634], [2.117, 0.875, 7.964], [7.155, 1.923, 14.962], [3.246, 7.139, 5.527], [9.157, 5.873, 8.592], [7.303, 0.405, 12.815], [4.181, 6.902, 24.657], [2.413, 5.527, 18.83], [0.684, 9.716, 24.612], [7.421, 1.925, 19.56], [3.433, 0.029, 20.262], [0.683, 3.096, 23.122], [4.184, 8.348, 23.135], [1.878, 7.977, 18.229], [5.935, 4.511, 22.641], [2.588, 4.338, 20.49], [7.374, 8.192, 21.035], [0.746, 0.179, 18.277], [4.182, 3.095, 23.125], [2.62, 0.946, 16.641], [4.148, 4.215, 12.242], [5.935, 9.761, 22.651], [0.682, 4.461, 24.598], [7.68, 9.715, 24.612], [7.685, 4.462, 24.598], [2.433, 4.51, 22.642], [4.097, 5.726, 20.723], [0.857, 8.554, 21.038], [3.77, 7.147, 19.173], [7.68, 1.658, 24.653], [4.322, 2.676, 16.923], [7.68, 6.902, 24.656], [4.605, 8.153, 20.808], [5.932, 5.758, 24.228], [5.948, 9.747, 20.107], [4.181, 1.656, 24.656], [0.683, 8.349, 23.138], [9.492, 4.466, 20.515], [0.639, 4.433, 15.199], [2.433, 1.981, 22.84], [9.433, 7.235, 22.846], [7.683, 8.349, 23.136], [9.431, 9.761, 22.656], [6.129, 6.37, 20.856], [5.932, 7.234, 22.845], [2.432, 9.762, 22.653], [9.432, 5.756, 24.228], [9.431, 0.514, 24.237], [2.432, 5.757, 24.228], [5.35, -0.099, 16.293], [7.409, 7.512, 17.433], [0.683, 1.658, 24.652], [9.399, 7.867, 20.416], [5.932, 0.51, 24.234], [6.962, 9.056, 18.575], [0.592, 6.38, 18.183], [9.326, 7.402, 18.464], [7.375, 0.416, 20.739], [9.669, 4.558, 18.412], [7.805, 5.5, 17.024], [0.764, 3.547, 20.972], [9.432, 1.982, 22.842], [4.187, 9.714, 24.609], [5.709, 6.612, 18.875], [4.184, 4.461, 24.598], [3.955, 2.948, 20.922], [2.362, 4.782, 14.017], [8.045, 5.902, 20.576], [1.762, 9.571, 16.935], [9.433, 4.51, 22.64], [5.931, 1.982, 22.841], [7.681, 3.097, 23.123], [2.433, 7.236, 22.845], [0.738, 0.747, 20.667], [5.269, 1.686, 15.307], [2.432, 0.512, 24.235], [7.798, 3.272, 20.919], [0.683, 6.902, 24.656], [7.624, 3.169, 17.857], [2.686, 2.49, 18.722], [9.653, 8.422, 13.639], [9.45, 9.74, 19.672], [4.738, 9.037, 16.615], [1.934, -0.502, 20.962], [10.32, 0.46, 19.466], [8.762, -0.115, 15.038], [5.518, 1.207, 19.209], [9.439, 1.679, 19.19], [9.394, 3.729, 16.104], [5.701, 7.901, 16.302], [2.844, 2.383, 17.155], [4.335, 8.965, 18.138], [3.396, 8.879, 15.879], [8.519, 8.139, 15.925], [10.177, 4.317, 13.476], [4.306, 3.321, 14.5], [0.572, 6.02, 16.261], [8.577, 4.216, 17.292], [0.153, 6.137, 20.283], [1.843, 3.306, 16.468], [3.908, 1.613, 19.758], [9.428, 8.952, 14.979], [3.325, 3.762, 13.461], [0.275, 9.175, 15.796]]}, "run_times": ["melt and quench of 2 cells with the learned potential PET-MAD, 64 runs (170 atoms): 2,314 to 6,516 s each on 4 vCPUs (AMD EPYC, Intel Xeon).", "r²SCAN relaxation, 128 runs (170 atoms): 113 to 1,440 s each on 16 vCPUs (AMD EPYC, Intel Xeon).", "HSE06 single point, 3 runs (170 atoms): 576 to 967 s each on 16 vCPUs (AMD EPYC, Intel Xeon)."]}